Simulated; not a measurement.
{"formula": "RbMgBrCl2", "space_group": "P4/mmm", "property": "band gap", "method": {"name": "HSE06, without phonons or spin–orbit coupling, but for the values that name the coupling", "program": "dft"}, "notes": ["The change that spin–orbit coupling makes to the gap is from HSE06 made self-consistent with it."], "values": {"band_gap_eV": 5.1, "gap_type": "indirect", "valence_top_at": "A", "conduction_bottom_at": "Γ", "least_direct_gap_eV": 5.47, "least_direct_gap_at": "Γ", "band_gap_with_spin_orbit_eV": 4.99, "least_direct_gap_with_spin_orbit_eV": 5.36}, "structure": {"cell": {"a": 4.971, "c": 5.316}, "sites": [["Rb", "1a", 0, 0, 0], ["Mg", "1d", 0.5, 0.5, 0.5], ["Br", "1c", 0.5, 0.5, 0], ["Cl", "2e", 0, 0.5, 0.5]], "relaxed_in": "r²SCAN+rVV10", "starting_structure": "a calculated one from the Alexandria database"}, "ground_state": {"method": "r²SCAN+rVV10", "program": "dft", "energy_above_hull_meV_per_atom": 17, "band_gap_eV": 4.61, "magnetic_order": "none"}, "notes_on_the_results": {"on_the_method": {"known_error": "In our tests on ten ionic halides to which it gave 4 to 6 eV, HSE06 was 1.1 to 2.6 eV narrower than the measured band gap."}}, "run_times": {"this_property": ["HSE06 single point with band energies (5 atoms, 54 k-points, bands at 3 k-points): 8 s on 16 vCPUs (Intel Xeon).", "r²SCAN+SOC single point with band energies (5 atoms, 48 k-points, with a search for the band edges over many further k-points): 6 s on 16 vCPUs (Intel Xeon).", "HSE06+SOC single point (5 atoms, 54 k-points): 23 s on 16 vCPUs (Intel Xeon).", "r²SCAN single point, 2 runs (5 atoms): 5 s (5×5×5 k-mesh) and 8 s (288 k-points) on 4 vCPUs (Intel Xeon).", "r²SCAN single point with band energies, 2 runs (5 atoms, 5×5×5 k-mesh): 6 s (bands at 15 k-points) and 10 s (bands at 68 k-points) on 4 vCPUs (Intel Xeon).", "Together these used 12 vCPU-minutes."]}}